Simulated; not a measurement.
{"formula": "Mg3Ag2Zn4", "space_group": "C2/m", "property": "optical response and colour of a metal", "method": {"name": "r²SCAN", "program": "dft", "known_error": "In our tests on 21 metals, its reflectance near 633 nm missed the measured one by 4 percentage points in the median, but by 19 to 28 in copper, TiN and AuAl₂, and in an earlier test by 38 in VN."}, "notes": ["The spectrum is that of independent particles, without local fields or spin–orbit coupling. The free electrons' damping isn't calculated, but taken as 0.1 eV. The transitions between bands are smeared by 0.1 eV, and their lifetimes, which would smooth peaks and dips, are left out.", "A reflectance is a flat surface's at normal incidence, and the colour is that of its mirror reflection in daylight. They and ε are means over polarisations. The film is free-standing and has that mean ε, and the sunlight is AM1.5G. The sphere is far smaller than the wavelength, and a value for a range is a mean over photon energy.", "r²SCAN puts the filled d bands of Ag too high, so any transitions from them begin too low, in a true metal by some tenths of an eV.", "The lowest plasmon is taken as the first energy at which ε₁ rises through zero with an ε₂ under 2, or under 5 if that zero is sharp. The strongest peak of energy loss can lie far higher. Over 8 eV ε₁ often grazes zero, so the plasmon can be many eV wide, and another zero could have counted. Its energy hasn't been tested against measurement."], "structure": {"cell": {"a": 13.066, "b": 4.503, "c": 5.362, "beta": 101.69}, "sites": [["Mg", "2a", 0, 0, 0], ["Mg", "4i", 0.1628, 0, 0.5522], ["Ag", "4i", 0.3779, 0, 0.7898], ["Zn", "4i", 0.2309, 0, 0.0998], ["Zn", "4i", 0.4317, 0, 0.3003]], "relaxed_in": "r²SCAN", "starting_structure": "a calculated one from the Alexandria database"}, "values": {"unscreened_plasma_energy_of_free_electrons_eV": 6.16, "least_unscreened_plasma_energy_over_polarisations_eV": 4.47, "polarisation_of_plasmon_and_onset": "in the direction in which the crystal conducts best", "lowest_plasmon_eV": 10.88, "interband_onset_eV": null, "reflectance_percent": {"450 nm": 78, "550 nm": 73, "633 nm": 74, "650 nm": 74}, "permittivity_at_633_nm": {"ε1": -19, "ε2": 28}, "interband_ε2": {"0.5 eV": 50, "0.75 eV": 49, "1 eV": 68, "1.25 eV": 51, "1.5 eV": 36, "2 eV": 26, "3 eV": 9.8, "5 eV": 1.7}, "plasmonic_quality_−ε1/ε2_at_633_nm": 0.67, "colour_CIELAB": {"L*": 89, "a*": 1, "b*": -3, "C*": 3}, "sunlight_absorbed_by_an_opaque_piece_percent": 25, "daylight_through_a_10_nm_film_percent": 14, "width_of_hyperbolic_range_eV": 0.0, "absorption_of_a_small_sphere_in_water_um2_per_um3": {"400 to 700 nm": 8.3, "700 to 1350 nm": 2.9}, "mean_interband_ε2_from_800_to_2500_nm": 52}, "ground_state": {"method": "r²SCAN", "program": "dft", "energy_above_hull_meV_per_atom": 89, "magnetic_order": "none"}, "notes_on_the_results": {"notes": ["The free electrons' plasma energy is 6.16 eV (7.0 along b, 6.7 at 42° from a and 4.5 at 31° from c). The plasmon is given for light polarised in the direction in which the crystal conducts best. With the transitions between bands, the lowest plasmon lies at 10.88 eV, where that polarisation's ε₁ rises through zero and ε₂, with the free electrons' part, is 0.99.", "Up to 8 eV, the mean ε₂ of the transitions between bands has a local peak of 70 at 1.0 eV. For light polarised in the direction in which the crystal conducts best, the ε₂ of the transitions between bands is already over 1 at 0.3 eV, the lowest energy that is looked at, so no onset is given. A clear window, in which it stays under 1 just above the plasmon, is looked for only where the plasmon lies under 5 eV.", "At 633 nm, by axis, ε is −29 + 19i at 39° from c, −14 + 26i along b and −13 + 39i at 28° from a. Depending on the polarisation, the reflectance runs from 69 to 83%, a contrast of 13 points by the unrounded values.", "The absorption of a small sphere of it in water has no strong, clear peak between 0.5 and 5 eV, but rises to 243 μm² per μm³ by 5 eV. The sphere's plasmon needs ε₁ near −3.5 and a small ε₂.", "From 0.52 eV to 1.08 eV, ε₁ is negative for one polarisation and positive for another. But to count as hyperbolic it has to be larger in size than ε₂ in both, and no such range is 0.05 eV wide. Within that stretch it comes nearest at 0.72 eV, where ε is −64 + 30i along b and 35 + 68i at 13° from c."]}, "run_times": {"this_property": ["r²SCAN single point with independent-particle optics (9 atoms, 420 k-points, 210-point k-mesh for the optics, 107 bands, k·p interpolation between the k-points): 1.9 min on 4 vCPUs (AMD EPYC)."]}}